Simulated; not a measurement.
{"formula": "Ba0.5Sr1.5Nb5O9", "space_group": "P4/mmm", "property": "random alloy", "of": {"alloy": "(Ba1-xSrx)2Nb5O9", "x": 0.75}, "method": {"name": "r²SCAN on a special quasirandom cell of 128 atoms, at 0 K and without the entropy of mixing", "program": "The DFT code, and icet 4.0 for the arrangement", "known_error": "We have no test on such alloys, and in our tests on eight alloys of two metals, the mixing energy missed the measured or fitted one by 17 meV per atom on average, and by 48 in Cu–Au."}, "notes": ["In our tests two codes' mixing energies differed by up to 1.3 meV per atom, which here would be 0.06 eV in the interaction parameter.", "Neither end member was found to have moments, and the cell was calculated without spin.", "The cell holds only 4 Ba atoms, so it is a rough stand-in for a random alloy.", "The distances are means over each shared site's 12 nearest atoms.", "The formation energy is relative to fcc Sr (ferromagnetic in r²SCAN, unlike the real metal; the moments lower that metal by about 8 meV per Sr atom), bcc Ba, bcc Nb and O₂ molecules."], "values": {"mixing_energy_meV_per_atom": 0.6, "interaction_parameter_eV_per_shared_site": 0.024, "formation_energy_eV_per_atom": -2.797, "density_g_per_cm3": 6.42, "volume_Å3_per_atom": 13.06, "volume_above_vegards_law_percent": 0.0, "mean_nearest_neighbour_distances_Å": {"Ba–O": 2.91, "Sr–O": 2.88}}, "structure": {"cell": {"a": 4.157, "c": 12.093}, "sites": [[{"Ba": 0.25, "Sr": 0.75}, "2g", 0, 0, 0.1693], ["Nb", "1c", 0.5, 0.5, 0], ["Nb", "2e", 0, 0.5, 0.5], ["Nb", "2h", 0.5, 0.5, 0.3357], ["O", "1b", 0, 0, 0.5], ["O", "2f", 0, 0.5, 0], ["O", "2h", 0.5, 0.5, 0.1611], ["O", "4i", 0, 0.5, 0.3238]], "relaxed_in": "r²SCAN", "starting_structure": "one between the relaxed Ba2Nb5O9 and Sr2Nb5O9, both begun in the structure of Ba2Nb5O9, which is a measured one from the Crystallography Open Database"}, "ground_state": {"method": "r²SCAN", "program": "dft", "energy_above_hull_meV_per_atom": 17}, "notes_on_the_results": {"notes": ["Among measured and predicted phases the hull is of SrNb2O4 (Pbcm) and BaNb4O6 (P4/mmm), and lies 16 meV per atom below the end members in this structure, from which the mixing energy is taken.", "The mixing energy takes the end members on the cell's own k-points, and would be 0.3 meV per atom with them on their usual meshes. In our tests on small cells of metals, the k-points left errors of up to 4 meV per atom in the mixing energy.", "The structure is the supercell's average, in Ba2Nb5O9's symmetry, and the atoms lie up to 0.05 Å from its sites. A learned potential took the relaxation's first steps, and DFT finished it."]}, "run_times": {"this_property": ["r²SCAN single point, 12 runs: from 7 s (16 atoms, 100 k-points, spin-polarised, light settings) to 93 s (32 atoms, 75 k-points, spin-polarised, light settings) on 4 vCPUs, summing to 3.9 min.", "r²SCAN relaxation (16 atoms, 243 k-points, 5 steps): 34 s on 4 vCPUs (Intel Xeon Platinum 8488C).", "r²SCAN single point with band energies (16 atoms, 196 k-points, bands at 121 k-points): 21 s on 4 vCPUs (Intel Xeon 6975P-C).", "The learned potential PET-MAD, first guess at the structure, which DFT may not use (16 atoms): 15 s on 4 vCPUs (AMD EPYC).", "r²SCAN single point, 12 runs (16 atoms): from 5 s (100 k-points, light settings) to 68 s (512 k-points) on 4 vCPUs, summing to 4.5 min.", "r²SCAN single point, 2 runs: 10 s (32 atoms, 75 k-points, spin-polarised, light settings) and 9.6 min (128 atoms, 64 k-points) on 16 vCPUs.", "r²SCAN relaxation, 2 runs (5 steps): 10 s (16 atoms, 243 k-points) and 16 min (128 atoms, 36 k-points) on 16 vCPUs (Intel Xeon).", "r²SCAN single point with band energies (16 atoms, 256 k-points, bands at 121 k-points): 9 s on 16 vCPUs (AMD EPYC).", "The learned potential PET-MAD, relaxations of the shaken end members, with the choice of their supercell (128 atoms): 54 s on 4 vCPUs (Intel Xeon).", "icet and the learned potential PET-MAD, search for a special quasirandom structure, and its relaxation to start DFT from (128 atoms): 41 s on 4 vCPUs (Intel Xeon).", "Together these used 7.7 vCPU-hours.", "Its runs, timed or not, include those on its pure end members."]}}